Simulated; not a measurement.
{"formula": "ZnBr2", "space_group": "I4_1/acd", "property": "lattice thermal conductivity", "of": {"temperature_K": 600}, "method": {"name": "the phonons' Boltzmann equation with three-phonon, four-phonon and isotope scattering, and wave-like tunnelling between branches, on forces from r²SCAN+rVV10", "program": "The DFT code, phono3py 4.13 and FourPhonon 1.3, with our own scripts for the force constants", "known_error": "In our tests near 300 K, some in PBEsol, crystals that were too anharmonic for this method or had imaginary modes came out at 0.3 to 4 times the measured value."}, "notes": ["An element's sites are numbered in the order in which the structure lists them.", "Wavevectors q are in the reciprocal axes of the conventional cell.", "The remaining notes are on the crystal's structure and ground state.", "The gap of a halide in r²SCAN+rVV10 is typically 25 to 35% too narrow, by our tests."], "caution": "Some of these results are doubtful; see the notes after them.", "values": {"conductivity_W_per_m_K": null}, "structure": {"origin_choice": 2, "cell": {"a": 11.204, "c": 21.837}, "sites": [["Zn", "32g", 0.1159, 0.1244, 0.3128], ["Br", "16d", 0, 0.25, 0.0042], ["Br", "16e", 0.2429, 0, 0.25], ["Br", "32g", 0.0082, -0.0015, 0.8755]], "relaxed_in": "r²SCAN+rVV10", "starting_structure": "a measured one from the Crystallography Open Database"}, "ground_state": {"method": "r²SCAN+rVV10", "program": "dft", "energy_above_hull_meV_per_atom": 0, "magnetic_order": "none"}, "notes_on_the_results": {"notes": ["The conductivity isn't settled, since in displacements as large as thermal motion's at 600 K the cubic forces are 32.6% of the harmonic ones, and we trust force constants of the lattice at rest only up to 30%. Its phonons' widths are on average 7.2% of their frequencies. The fitted force constants give no imaginary phonon.", "The solution itself came to 0.34 W/(m K), as a mean over directions. That and the figures below may be far off, and count as no values. In our tests, crystals that were too anharmonic mostly came out at 0.4 to 0.9 times their measured conductivities, but CuI at 4 times. The force constants were fitted to the forces in 30 randomly displaced supercells, with Born charges found by perturbation theory with r²SCAN.", "By direction, the solution came to 0.31 W/(m K) in the plane of a and b, and 0.40 along c.", "The heat capacity is 1.44 MJ/(m³ K). In displacements as large as classical thermal motion's, the cubic forces are 33% of the harmonic ones. The strongest bonds set that figure, which says little of a loosely held atom. Over all the modes, most of which carry little heat, the phonons' widths are on average 7.2% of their frequencies, and would be 2.5% without four-phonon scattering. Four-phonon collisions make 23% of the scattering of those that carry the heat.", "Half of the heat is carried by phonons below 20 cm⁻¹, and nine tenths below 48, in a spectrum that reaches 242 and whose widest gap runs from 100 to 159. Half is carried by free paths of over 6.6 nm, in modes that hold 0.62% of the heat capacity. Half is carried by phonons that are faster than 1.3 km/s, and half by those that live longer than 4.6 ps. These medians follow whichever modes still carry the heat, so more scattering can raise them.", "By frequency, in steps of 10 cm⁻¹ from zero, the shares of the heat are 11, 41, 27, 9, 3, 4 and 2%, with 4% above 70. By branch, counted from the lowest at each wavevector, the first 6 carry 26, 23, 21, 5, 4 and 2%, and the other 138 together 19%.", "These are the 8 modes with the largest shares of the heat on this mesh of 150 wavevectors, each with its number of equivalent wavevectors, its frequency, speed and lifetime, and their joint share: branch 3 at q = (1/5, 0, 1/3), ×8, 20 cm⁻¹, 2.4 km/s, 4.0 ps, 3.7%; branch 3 at q = (1/5, 0, 0), ×4, 12 cm⁻¹, 2.0 km/s, 8.8 ps, 3.7%; branch 2 at q = (1/5, 0, 0), ×4, 11 cm⁻¹, 1.8 km/s, 11 ps, 3.5%; branch 3 at q = (0, 0, 1/3), ×2, 12 cm⁻¹, 2.4 km/s, 15 ps, 3.5%; branch 1 at q = (1/5, 0, 1/3), ×8, 8 cm⁻¹, 1.0 km/s, 18 ps, 3.2%; branch 2 at q = (1/5, 0, 1/3), ×8, 13 cm⁻¹, 1.6 km/s, 7.2 ps, 3.1%; branch 1 at q = (1/5, 0, 2/3), ×8, 15 cm⁻¹, 1.7 km/s, 8.2 ps, 3.1%; branch 1 at q = (1/5, 1/5, 1/3), ×8, 12 cm⁻¹, 1.5 km/s, 8.5 ps, 2.8%. The modes nearest Γ also stand for the longer waves that the mesh misses, so their shares, and those of the lowest frequencies, depend on the mesh. The four-phonon rates are sampled at random, so the lifetime and share of a mode that is scattered mostly that way can be far off.", "It would be 21% higher without four-phonon scattering, the same with one isotope of each element, and 1% higher by relaxation times. Tunnelling between modes gives 55% of it, or 0.18 W/(m K), which is left out of the shares of the heat above. Our own correction for the longest sound waves, which phono3py's mesh samples poorly, gives 7% of the conductivity. In grains of 100 nm, whose walls scatter every phonon, it is 0.32 W/(m K), or 94% as much. That includes 0.19 W/(m K) of tunnelling, which was calculated again with the walls' scattering added to the modes' widths. Of the heat in those grains, tunnelling aside, half is carried below 20 cm⁻¹ and nine tenths below 51, and the lowest three branches carry 67%. With tunnelling, the conductivity within such a grain is 0.29 W/(m K) along a, 0.29 along b and 0.38 along c. Tunnelling isn't calculated again for the mean values without four-phonon scattering and with one isotope of each element, but is held at 0.18 W/(m K).", "By the fitted force constants, the lowest optical mode at Γ is 32 cm⁻¹, with 68% of its kinetic energy on Br (31% on Br3 and 20% on Br1) and 32% on Zn; and the lowest mode of the waves that double the cell, at q = (1/2, 0, 1/2), is 20 cm⁻¹, with 70% of its kinetic energy on Br (36% on Br3 and 18% on Br2) and 30% on Zn. Under 40 cm⁻¹ the fit can be off by tens of cm⁻¹, and can hide a weak instability. A mode can be low because its atoms are heavy, so these shares needn't show which atom is held most loosely.", "At 600 K its phonons are strongly damped. Heat then also shifts their frequencies, which is left out, and can change the value by a third or more.", "A separate calculation of its harmonic spectrum, by frozen waves, found no imaginary mode at its own wavevectors."]}, "run_times": {"this_property": ["Drawing of randomly displaced supercells: 2 s on 4 vCPUs (AMD EPYC).", "r²SCAN+rVV10 single point, 34 runs: from 15 s (144 atoms, 1 k-point) to 67 s (240 atoms, 2 k-points) on 16 vCPUs, summing to 18 min.", "r²SCAN DFPT permittivity and Born charges with their ground state (48 atoms, 2×2×2 k-mesh, further k-points of its own for the field's response): 49 s on 16 vCPUs (AMD EPYC).", "phono3py and FourPhonon, phonon Boltzmann transport with three-phonon scattering and randomly sampled four-phonon processes, after a fit of force constants to given forces (48 atoms, 150 three-phonon q-points): 15 min on 16 vCPUs (AMD EPYC).", "Together these used 8.8 vCPU-hours."]}}